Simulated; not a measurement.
{"formula": "CaAuF6", "space_group": "P-1", "property": "Bader charges", "method": {"name": "r²SCAN, with Bader's analysis of the density", "program": "our DFT code", "known_error": "In our tests on over 100 crystals, our DFT code's and VASP's mean charges of an element differed by 0.01 e in the median, and by about 0.3 e at most, in perchlorates, where our DFT code's match a calculation with all the electrons."}, "notes": ["Sites are numbered by element in the order of the structure's list, and are given only where an element's atoms differ by 0.05 e or more.", "A Bader charge is not an oxidation state: in a salt it's usually smaller, and in an alloy it also counts how the atoms share the space.", "Our own script averages the atoms' charges, and gives any maximum of the density on a bond between two like atoms of a non-metal or metalloid to those atoms.", "The values leave out spin–orbit coupling.", "The remaining notes are on the crystal's structure and ground state.", "r²SCAN can choose the wrong magnetic order, or give one to a crystal that really has none."], "caution": "The crystal's structure or ground state is in some doubt; see the notes after the results.", "values": {"mean_charges_e": {"Ca": 1.73, "Au": 1.91, "F": -0.61}, "charges_of_unlike_sites_e": {"F1": -0.58, "F2": -0.59, "F3": -0.65}, "mean_basin_volumes_Å3": {"Ca": 11.9, "Au": 13.2, "F": 14.5}}, "structure": {"cell": {"a": 4.227, "b": 5.304, "c": 5.658, "alpha": 74.63, "beta": 67.7, "gamma": 78.63}, "sites": [["Ca", "1a", 0, 0, 0], ["Au", "1h", 0.5, 0.5, 0.5], ["F", "2i", 0.1829, 0.2537, 0.5595], ["F", "2i", 0.1651, 0.6805, 0.7621], ["F", "2i", 0.4662, 0.7904, 0.1515]], "relaxed_in": "r²SCAN", "starting_structure": "a calculated one from the Alexandria database"}, "ground_state": {"method": "r²SCAN", "program": "our DFT code", "energy_above_hull_meV_per_atom": 67, "magnetic_order": "antiferromagnetic"}, "notes_on_the_results": {"notes": ["The remaining notes are on the crystal's structure and ground state.", "Without a U, the gap in r²SCAN of a compound with moments on an open d shell can be several times too narrow."]}, "run_times": {"this_property": ["Our DFT code, r²SCAN single point with Bader charges (16 atoms, 180 k-points, spin-polarised): 28 s on 16 vCPUs (AMD EPYC)."]}}